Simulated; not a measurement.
{"formula": "Ti3FePd12", "space_group": "P4/mmm", "property": "Bader charges", "method": {"name": "r²SCAN, with Bader's analysis of the density", "program": "our DFT code", "known_error": "In our tests on over 100 crystals, our DFT code's and VASP's mean charges of an element differed by 0.01 e in the median, and by about 0.3 e at most, in perchlorates, where our DFT code's match a calculation with all the electrons."}, "notes": ["Sites are numbered by element in the order of the structure's list, and are given only where an element's atoms differ by 0.05 e or more.", "A Bader charge is not an oxidation state: in a salt it's usually smaller, and in an alloy it also counts how the atoms share the space.", "Our own script averages the atoms' charges, and gives any maximum of the density on a bond between two like atoms of a non-metal or metalloid to those atoms.", "Electrons between the atoms, as in an electride, count as an atom's unless the density has a maximum there.", "The remaining notes are on the crystal's structure and ground state.", "r²SCAN can give a metal moments that are too large, or that the real one lacks, and can choose the wrong order."], "values": {"mean_charges_e": {"Ti": 1.59, "Fe": 0.83, "Pd": -0.47}, "charges_of_unlike_sites_e": {"Pd1": -0.52, "Pd2": -0.33, "Pd3": -0.51, "Pd4": -0.51, "Pd5": -0.42}, "mean_basin_volumes_Å3": {"Ti": 9.5, "Fe": 11.2, "Pd": 16.3}}, "structure": {"cell": {"a": 3.885, "c": 15.554}, "sites": [["Ti", "1a", 0, 0, 0], ["Ti", "2g", 0, 0, 0.2545], ["Fe", "1b", 0, 0, 0.5], ["Pd", "1c", 0.5, 0.5, 0], ["Pd", "1d", 0.5, 0.5, 0.5], ["Pd", "2h", 0.5, 0.5, 0.2494], ["Pd", "4i", 0, 0.5, 0.1246], ["Pd", "4i", 0, 0.5, 0.3741]], "relaxed_in": "r²SCAN", "starting_structure": "a calculated one from the Alexandria database"}, "ground_state": {"method": "r²SCAN", "program": "our DFT code", "energy_above_hull_meV_per_atom": 0, "magnetic_order": "antiferromagnetic"}, "run_times": {"this_property": ["Our DFT code, r²SCAN single point with Bader charges (32 atoms, 352 k-points, spin-polarised): 4.2 min on 16 vCPUs (AMD EPYC)."]}}